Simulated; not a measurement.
{"formula": "Ca4AgZn3", "space_group": "Pmm2", "property": "relaxed structure and formation energy", "method": {"name": "r²SCAN", "program": "dft", "known_error": "On alloys and other crystals with few anions or none in our tests, it missed measured formation enthalpies by 0.05 eV per atom and volumes by 1.5% on average. Its competing phases and elements may have used any of our builds. Put on one zero, their energies agreed within 0.13 meV per atom in nine of ten, but about one magnetic run in fifty ended in another state."}, "notes": ["A learned potential took the relaxation's first steps, and DFT finished it. No distortion of lower symmetry was looked for, except any that an order of spins or orbitals brings, so the crystal may be unstable against one.", "The hull is built from a list of measured and predicted phases of these elements, in the same method. Most of those were relaxed by a learned potential and then loosely by DFT, which in a few left the potential's cell as it was.", "In our tests the cohesive energies of 22 transition metals missed by 0.4 eV per atom on average, and a compound carries its elements' errors in proportion.", "The states at the Fermi level are averaged over about 0.1 eV.", "A label such as Ca1 counts that element's sites, in the structure's order.", "The formation energy is relative to fcc Ca, fcc Ag and hcp Zn.", "Our list of phases has no other structure of this formula, so none was compared."], "structure": {"cell": {"a": 4.251, "b": 4.417, "c": 11.246}, "sites": [["Ca", "1a", 0, 0, 0], ["Ca", "1b", 0, 0.5, 0.2879], ["Ca", "1c", 0.5, 0, 0.498], ["Ca", "1d", 0.5, 0.5, 0.7892], ["Ag", "1a", 0, 0, 0.7097], ["Zn", "1b", 0, 0.5, 0.5774], ["Zn", "1c", 0.5, 0, 0.2053], ["Zn", "1d", 0.5, 0.5, 0.0824]], "relaxed_in": "r²SCAN", "before_relaxation": {"source": "a calculated one from the Alexandria database", "space_group": "Pmm2", "cell": {"a": 4.127, "b": 4.527, "c": 11.421}, "sites": [["Ca", "1a", 0, 0, 0], ["Ca", "1b", 0, 0.5, 0.2902], ["Ca", "1c", 0.5, 0, 0.4987], ["Ca", "1d", 0.5, 0.5, 0.7905], ["Ag", "1a", 0, 0, 0.7121], ["Zn", "1b", 0, 0.5, 0.5759], ["Zn", "1c", 0.5, 0, 0.2098], ["Zn", "1d", 0.5, 0.5, 0.0798]]}}, "values": {"formation_energy_eV_per_atom": -0.263, "energy_above_hull_meV_per_atom": 7, "cohesive_energy_eV_per_atom": 2.22, "band_gap_eV": 0.0, "states_at_fermi_level_per_eV_per_atom": 0.69, "unenhanced_sommerfeld_coefficient_mJ_per_K2_per_mol_of_atoms": 1.62, "density_g_per_cm3": 3.65, "volume_Å3_per_atom": 26.39, "magnetic_order": "none", "dimensions_of_bonding": 3, "is_polar": true, "nearest_neighbours_Å": {"Zn–Zn": 2.61, "Ag–Zn": 2.66, "Ca–Zn": 3.14, "Ca–Ag": 3.19}, "neighbours": {"Ca1": "6 Zn (2 at 3.14 and 4 at 3.20 Å), 1 Ag at 3.27 Å and 6 Ca (4 at 3.87 and 2 at 3.92 Å)", "Ca2": "7 Zn (2 at 3.14, 4 at 3.20 and 1 at 3.26 Å) and 6 Ca (4 at 3.87 and 2 at 3.92 Å)", "Ca3": "2 Ag at 3.19 Å, 5 Zn (4 at 3.19 and 1 at 3.29 Å) and 6 Ca (4 at 3.87 and 2 at 3.95 Å)", "Ca4": "3 Zn (2 at 3.19 and 1 at 3.30 Å), 4 Ag at 3.19 Å and 6 Ca (4 at 3.87 and 2 at 3.95 Å)", "Ag": "2 Zn at 2.66 Å (112° apart) and 7 Ca (6 at 3.19 and 1 at 3.27 Å)", "Zn1": "2 Ag at 2.66 Å (112° apart) and 7 Ca (6 at 3.19 and 1 at 3.26 Å)", "Zn2 and Zn3": "2 Zn at 2.61 Å (116° apart) and 7 Ca at 3.14 to 3.30 Å"}, "lowest_mixture_of_other_formulas": [{"formula": "CaZn", "space_group": "Pnma", "share_of_atoms": 0.417, "formation_energy_eV_per_atom": -0.252, "structure_is_by_analogy": true}, {"formula": "Ca5Ag3", "space_group": "I4/mcm", "share_of_atoms": 0.333, "formation_energy_eV_per_atom": -0.257, "structure_is_from": "the Materials Project"}, {"formula": "CaZn2", "space_group": "Imma", "share_of_atoms": 0.25, "formation_energy_eV_per_atom": -0.318, "structure_is_from": "the Materials Project"}], "energy_above_that_mixture_meV_per_atom": 7}, "notes_on_the_results": {"notes": ["The relaxed crystal is itself among the listed phases, one from Alexandria.", "No lower state came from starting with parallel or opposed spins."]}, "run_times": {"relaxation_and_ground_state": ["The learned potential PET-MAD, first guess at the structure, which DFT may not use (8 atoms): 11 s on 4 vCPUs (AMD EPYC).", "r²SCAN single point, 11 runs (8 atoms): from 12 s (168 k-points, light settings) to 51 s (168 k-points, spin-polarised, light settings) on 4 vCPUs (AMD EPYC), summing to 6.5 min.", "r²SCAN relaxation, 2 runs (8 atoms, 5 steps): 15 s (196 k-points) and 18 s (432 k-points) on 16 vCPUs (AMD EPYC).", "r²SCAN single point with band energies (8 atoms, 200 k-points, bands at 207 k-points): 19 s on 16 vCPUs (AMD EPYC).", "Together these used 41 vCPU-minutes."]}}